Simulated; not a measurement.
{"title": "Selective deposition: a molecule's loss from a full layer of EtOH [ethanol] on amorphous Al₂O₃ with 7.2 OH per nm², by H₂O [water]", "notation": "A star marks what is bound to the surface. Where an atom or a bond is called the face's, it may be the layer's.", "scope": "Only a few sorts of loss were searched, and “the by-product” is whatever leaves the layer. No other isomer of what leaves was searched.", "series": [{"series": "Selective deposition: a molecule's loss from a layer of EtOH [ethanol] on each surface, by H₂O [water]", "what_changes": "the surface"}, {"series": "Selective deposition: a molecule's loss from a layer of each inhibitor on amorphous Al₂O₃ with 7.2 OH per nm², by H₂O [water]", "what_changes": "the inhibitor"}, {"series": "Selective deposition: a molecule's loss from a layer of EtOH [ethanol] on amorphous Al₂O₃ with 7.2 OH per nm², by each co-reactant", "what_changes": "the co-reactant"}], "method": {"slab": "The slab was cut from a glass that the learned potential PET-MAD-S 1.6 quenched from the melt, and that r²SCAN+rVV10 relaxed to zero stress. Its lower part is held, and carries three split water molecules. That potential placed the water, and annealed the slab, and r²SCAN+rVV10 then chose among several forms. It carries a layer of C₂H₅O from EtOH, held by O–Al bonds, in place of some of the face's OH (EtOH + OH* → C₂H₅O* + H₂O), with 6 in the cell, or 5.4 per nm². Learned potentials proposed that packing, and it's full by our own criterion. For each sort of loss up to three molecules were tried, from the half that the potential finds better held (or the nearest pairs, for a disulfide), and the easiest is given. A weaker one may go sooner, and the last ones later. For this record DFT relaxed all but the 52 held atoms of the slab's 147 (Al₃₆C₁₂H₃₈O₆₁), in a periodic cell of 10.36 by 10.70 Å at 90° (1.11 nm²) that is 30 Å high.", "dft": "Plane-wave PAW DFT, with a cutoff of 540 eV (around which the plane waves fade out), the Γ point alone, Gaussian smearing of 0.01 eV and a dipole correction. Each gas is one molecule in a box, at the same cutoff. Structures were converged on r²SCAN+rVV10's own forces, to 0.03 eV/Å unless a doubt says otherwise, by our optimiser, in which a learned potential only chooses the next point. Each energy is then a single point with a search for lower electronic states, magnetic ones included. The values in HSE06-D3(BJ), optB88-vdW, rev-vdW-DF2 and ωB97M-V are such single points on r²SCAN+rVV10's structures, and not those methods' own minima or saddles.", "search_for_poses": "The bound state is the lowest unreacted one that the searches for reactions met, so only places near the reacting sites were tried.", "search_for_reactions": "The sorts of reaction were chosen by rule, from the molecule's groups and the face's sites. Each was searched with the potential PET-MAD (PET-MAD-S 1.6, learned from r²SCAN without spin), with D3(BJ) added, from many docked starts at a few sites of each kind, by climbing from half-made bonds and by driving them. DFT followed the likeliest paths of the likeliest sorts, going by their tops and by how firmly their products are held. A product is its own path's, and a lower one may lie at another site. A saddle has a negative curvature in DFT, and was followed down on both sides. No barrier was searched for between the gas, the bound state and a path's own start. A lower path, or another reaction altogether, may exist.", "warnings": "The optimiser's points go through the program's interface for dynamics, which can warn of a trajectory's energy whenever the search jumps to an unrelated structure. A real change of electronic state at a given structure shows against its single point, and is then listed as a doubt.", "states": "All of these are r²SCAN+rVV10's, unless a key names another method. An atom's number is its place in the cell, and a bonded neighbour is any atom within about 1.3 times the sum of the covalent radii, which at a saddle can be a mere contact. Energies count from the surface before the step, with any arriving gas far away. An imaginary wavenumber is from DFT's curvature along a direction that the optimiser's model gave, so its size is a lower limit. A slab's gap and edges are those of the whole thin slab at its k-points, surface states and underside included, so they aren't the material's own. Where a molecule has no bound empty level, its LUMO is a state of its box. The dipole is the whole cell's, and is positive where its positive end is on top. Lists of vibrations hold the other atoms still, and so can give a smaller imaginary one. Positions are those of the molecule and the atoms that hold it, with the vacuum along +z."}, "known_errors": ["This method's transition states missed our check against measurements: r²SCAN+rVV10 put 18 of 19, mostly of small molecules on silicon and metals, lower against the gas than experiments do, and was off by 0.38 eV on average (76% of their mean size, or 3.7 decades in a rate at 250 °C), and rev-vdW-DF2 by 0.30 eV (59%). A second check judged r²SCAN+rVV10's mean errors by pass marks that we fixed beforehand. Its measurements are mostly of small molecules, and its desorptions mostly of weakly bound ones, near 200 K. The 55 free-energy barriers to desorption from metals were 22% off, mostly too high, which passes, but is no better than guessing one value for all (rev-vdW-DF2 was 30% off, mostly too low, and misses). Without Au and Ag r²SCAN+rVV10's error is 32%, which would miss. The 31 on bare oxides and graphite were 18% off, which passes (rev-vdW-DF2 was 29% off, and misses). The 20 prefactors of desorption were 1.5 decades off, mostly too high, which only just passes, but is no better than guessing one value for all. The 16 free-energy barriers to a first reaction on metals were 26% off, mostly too low, which misses (rev-vdW-DF2 was 26% off, mostly too low, and misses). The 14 free-energy barriers to a layer's decomposition on metals were 51% off, mostly too high, which misses, and is no better than guessing one value for all (rev-vdW-DF2 was 50% off, and misses). The worst was four times too high, in a perfect layer that left its fragments no free site, and 3 more layers gave no value. The 10 chances that a precursor reacts at a collision were 4.2 decades off, too high in 8, which misses, and is no better than guessing one value for all (rev-vdW-DF2 was 4.0 decades off, too high in 8, and misses). About half of those references are our estimates from the dose that saturates a face, whereas the calculation is for its best site. The 12 chances that H₂ or CH₄ reacts at a collision with a metal were 1.6 decades off, too high in 12, which passes (rev-vdW-DF2 was 1.0 decades off, too high in 10, and passes). The 43 full layers' densities were 27% off, which misses. On metals the outcome was right for 42 of 43 molecules that react on heating, and 18 of 27 that leave whole, which misses. Another 5 of its slowest cases hadn't ended. No rate was checked for a precursor of Mo, Ru or Hf, on a native oxide, or for any precursor on a layer.", "Outside the rates, energies are electronic ones, extrapolated to no smearing, with no zero-point, thermal or entropy terms and no spin–orbit coupling. They hold for this slab and coverage, and the slab's size wasn't varied for this case.", "The layer is one small, perfect patch, and its neighbours' rearranging adds noise to every energy. A molecule beside a gap, a step or an earlier loss may go much sooner. One that has made further bonds to the face or to its neighbours, which this layer leaves out, may go much later.", "These are calculated steps on ideal slabs, and no forecast of whether or where a film grows, even where the methods agree. A rule that we built on such steps called 22 of 50 published cases of selective deposition rightly (44%), where always saying “no selectivity” gets 25.", "The Al₂O₃ slab isn't in its lowest form. The values here count from the slab as it was prepared, unless they say otherwise."], "doubts": ["This is one patch of 1.1 nm² of one glass, whose sites differ from each other and from other patches'.", "Some of these results are doubtful; see the notes after them."], "binding": {"reference": "The binding counts from another form of the surface, 0.04 eV below the prepared one in r²SCAN+rVV10, which was met in this search, so that the surface's own rearrangement isn't taken for binding. “The surface alone” below is that form, whose levels and dipole can differ from the prepared one's.", "value": {"quantity": "adsorption energy, which is negative where it binds. With its sign turned it's the barrier to desorption, if none lies in the way of adsorption", "eV": {"r²SCAN+rVV10": -0.86, "HSE06-D3(BJ)": -0.74, "optB88-vdW": -0.83, "rev-vdW-DF2": -0.76, "ωB97M-V": -0.84}, "agreement": "The slab's 5 methods with dispersion agree on the sign, and span 0.12 eV, or 14% of r²SCAN+rVV10's value."}, "held_by": "1 hydrogen bond between its O and the face's H and 2 hydrogen bonds between its H and the face's O", "shortest_distances_Å": {"its O to the face's H": 1.83, "its H to the face's O": 1.96}, "states": {"the surface alone": {"bonded_neighbours_Å": {"H99": "O83 0.97", "O110": "C109 1.39, Al74 1.74"}, "bader_charges_e": {"H99": 0.59, "O110": -1.4}, "gap_eV": {"r²SCAN+rVV10": 3.87, "HSE06-D3(BJ)": 4.91}, "band_edges_from_the_vacuum_eV": {"r²SCAN+rVV10": {"highest_filled": -5.61, "lowest_empty": -1.74}, "HSE06-D3(BJ)": {"highest_filled": -6.4, "lowest_empty": -1.5}}, "dipole_e_Å": -0.02}, "the free molecule": {"bonded_neighbours_Å": {"O148": "H149 0.96, H150 0.96", "H150": "O148 0.96"}, "bader_charges_e": {"O148": -1.13, "H150": 0.57}, "homo_lumo_gap_eV": {"r²SCAN+rVV10": 7.22, "HSE06-D3(BJ)": 7.97}}, "the bound molecule": {"bonded_neighbours_Å": {"H99": "O83 0.98", "O110": "C109 1.41, Al74 1.77", "O148": "H149 0.97, H150 0.98", "H150": "O148 0.98"}, "bader_charges_e": {"H99": 0.63, "O110": -1.39, "O148": -1.25, "H150": 0.62, "sum over the atoms from the gas": -0.03}, "gap_eV": {"r²SCAN+rVV10": 4.16, "HSE06-D3(BJ)": 5.22}, "dipole_e_Å": 0.11}}, "vibrations": {"method": "r²SCAN+rVV10, harmonic, with imaginary wavenumbers written as negative", "moving_atoms": "H3O3", "zero_point_energy_less_the_reactants_eV": 0.11, "wavenumbers_per_cm": [3635, 3466, 3358, 1606, 1153, 868, 852, 742, 696, 596, 560, 513, 503, 369, 329, 202, 166, 80]}, "positions_Å": "Al74 -1.22 13.19 15.70; O83 3.69 10.14 14.79; H99 3.30 10.65 15.53; C109 -0.59 13.50 18.44; O110 -0.20 13.10 17.15; O148 2.10 11.35 16.72; H149 1.96 10.43 17.01; H150 1.28 11.86 16.88"}, "reactions": [{"sort": "the group's replacement by the co-reactant", "equation": "C₂H₅O* + H₂O → EtOH + OH*", "reacting_bonds": {"where_the_path's_search_began": "at an Al atom bonded to five O, for the first molecule that was tried", "bonds_to_form": ["H149–O126", "O148–Al72"], "bonds_to_break": ["O148–H149"], "bonds_free_to_break_or_stay": ["O126–Al72"]}, "outcome": "One saddle was found on the path.", "reference": "Its energies count from another form of the surface, 0.04 eV below the prepared one in r²SCAN+rVV10.", "values": [{"quantity": "barrier, from the bound molecule to the highest saddle", "eV": {"r²SCAN+rVV10": 0.81, "HSE06-D3(BJ)": 0.84, "optB88-vdW": 0.86, "rev-vdW-DF2": 0.82, "ωB97M-V": 0.91}, "agreement": "The slab's 5 methods with dispersion span 0.10 eV, or 12% of r²SCAN+rVV10's value."}, {"quantity": "energy of the highest saddle, from the reactants apart", "eV": {"r²SCAN+rVV10": -0.05, "HSE06-D3(BJ)": 0.11, "optB88-vdW": 0.03, "rev-vdW-DF2": 0.06, "ωB97M-V": 0.07}, "agreement": "The slab's 5 methods with dispersion disagree on the sign, and span 0.16 eV, about a value near zero."}, {"quantity": "reaction energy with all the products on the surface, from the reactants apart", "eV": {"r²SCAN+rVV10": -0.2, "HSE06-D3(BJ)": -0.05, "optB88-vdW": -0.12, "rev-vdW-DF2": -0.07, "ωB97M-V": -0.19}, "agreement": "The slab's 5 methods with dispersion agree on the sign, and span 0.15 eV, or 75% of r²SCAN+rVV10's value."}, {"quantity": "reaction energy with the by-product in the gas, from the reactants apart", "eV": {"r²SCAN+rVV10": 0.17, "HSE06-D3(BJ)": 0.19, "optB88-vdW": 0.25, "rev-vdW-DF2": 0.16, "ωB97M-V": 0.21}, "agreement": "The slab's 5 methods with dispersion agree on the sign, and span 0.09 eV, or 53% of r²SCAN+rVV10's value."}, {"quantity": "desorption energy of the by-product, which includes the surface's relaxation afterwards, with no barrier searched for", "eV": {"r²SCAN+rVV10": 0.37, "HSE06-D3(BJ)": 0.24, "optB88-vdW": 0.37, "rev-vdW-DF2": 0.23, "ωB97M-V": 0.4}, "agreement": "The slab's 5 methods with dispersion agree on the sign, and span 0.17 eV, or 46% of r²SCAN+rVV10's value."}], "states": [{"state": "the path's start", "is": "a minimum", "energy_eV": -0.86, "lengths_Å": {"H149–O126": 2.05, "O148–Al72": 3.51, "O148–H149": 0.97, "O126–Al72": 1.8}, "bonded_neighbours_Å": {"Al72": "O126 1.80, O57 1.87, O80 1.89, O75 1.89, O83 1.94", "O126": "C125 1.41, Al72 1.80", "O148": "H149 0.97, H150 0.98", "H149": "O148 0.97"}, "bader_charges_e": {"Al72": 2.59, "O126": -1.38, "O148": -1.25, "H149": 0.6, "sum over the atoms from the gas": -0.03}, "gap_eV": {"r²SCAN+rVV10": 4.16, "HSE06-D3(BJ)": 5.22}, "dipole_e_Å": 0.11}, {"state": "the saddle", "is": "a saddle", "energy_eV": -0.05, "lengths_Å": {"H149–O126": 1.16, "O148–Al72": 1.98, "O148–H149": 1.27, "O126–Al72": 1.99}, "angles_deg": {"O148–H149–O126": 141, "Al72–O126–H149": 75, "H149–O148–Al72": 73, "O126–Al72–O148": 71}, "imaginary_wavenumber_per_cm": 696, "bonded_neighbours_Å": {"Al72": "O57 1.87, O83 1.90, O75 1.93, O80 1.94, O148 1.98, O126 1.99, H149 2.02", "O126": "H149 1.16, C125 1.42, Al72 1.99", "O148": "H150 0.96, Al72 1.98", "H149": "O126 1.16, Al72 2.02"}, "bader_charges_e": {"Al72": 2.6, "O126": -1.3, "O148": -1.34, "H149": 0.62}, "gap_eV": {"r²SCAN+rVV10": 3.96, "HSE06-D3(BJ)": 4.99}, "dipole_e_Å": 0.12}, {"state": "the path's end", "is": "a minimum", "energy_eV": -0.2, "lengths_Å": {"H149–O126": 0.98, "O148–Al72": 1.85, "O148–H149": 1.92, "O126–Al72": 2.11}, "bonded_neighbours_Å": {"Al72": "O148 1.85, O57 1.86, O83 1.91, O75 1.94, O80 1.98, O126 2.11", "O126": "H149 0.98, C125 1.44, Al72 2.11", "O148": "H150 0.96, Al72 1.85", "H149": "O126 0.98"}, "bader_charges_e": {"Al72": 2.6, "O126": -1.23, "O148": -1.4, "H149": 0.62}, "gap_eV": {"r²SCAN+rVV10": 4.12, "HSE06-D3(BJ)": 5.15}, "dipole_e_Å": 0.32}, {"state": "the surface after the step", "is": "a minimum", "lengths_Å": {"O148–Al72": 1.78}, "bonded_neighbours_Å": {"Al72": "O148 1.78, O75 1.88, O57 1.89, O80 1.92, O83 1.95", "O148": "H150 0.96, Al72 1.78"}, "bader_charges_e": {"Al72": 2.59, "O148": -1.4}, "gap_eV": {"r²SCAN+rVV10": 3.89, "HSE06-D3(BJ)": 4.93}, "band_edges_from_the_vacuum_eV": {"r²SCAN+rVV10": {"highest_filled": -5.57, "lowest_empty": -1.68}, "HSE06-D3(BJ)": {"highest_filled": -6.37, "lowest_empty": -1.44}}, "dipole_e_Å": 0.02}, {"state": "the leaving gas", "is": "a molecule of C₂H₆O", "lengths_Å": {"H149–O126": 0.96}, "bonded_neighbours_Å": {"O126": "H149 0.96, C125 1.43", "H149": "O126 0.96"}, "bader_charges_e": {"O126": -1.11, "H149": 0.56}, "homo_lumo_gap_eV": {"r²SCAN+rVV10": 6.35, "HSE06-D3(BJ)": 6.97}}], "vibrations_at_its_top": {"method": "r²SCAN+rVV10, harmonic, with imaginary wavenumbers written as negative", "moving_atoms": "C2H7AlO2", "zero_point_energy_less_the_reactants_eV": 0.02, "wavenumbers_per_cm": [3762, 3102, 3099, 3025, 3020, 2931, 1823, 1502, 1481, 1475, 1465, 1416, 1387, 1316, 1164, 1120, 1091, 929, 828, 807, 738, 625, 557, 517, 440, 424, 295, 268, 252, 208, 191, 159, 123, 65, 21, -672]}, "positions_Å": {"the saddle": "O57 2.74 8.60 13.05; Al72 2.93 8.48 14.91; O75 3.53 6.65 14.89; O80 1.08 8.01 15.23; O83 4.64 9.31 14.77; C124 3.90 8.63 19.16; C125 4.21 8.26 17.72; O126 3.09 8.51 16.89; H127 3.04 8.07 19.52; H128 3.66 9.70 19.23; H129 4.76 8.43 19.80; H130 5.10 8.81 17.39; H131 4.45 7.19 17.64; O148 2.49 10.29 15.56; H149 2.83 9.61 16.58; H150 1.54 10.44 15.57", "the surface after the step": "O57 2.74 8.55 13.06; Al72 2.84 8.39 14.94; O75 3.49 6.62 14.88; O80 0.97 8.09 15.20; O83 3.92 10.01 14.88; O148 3.06 8.69 16.68; H150 2.81 8.04 17.33"}}], "rates": {"about": "Rates are by transition-state theory, from each named method's energies on r²SCAN+rVV10's structures, with a value for each temperature. The spread is the range of the methods' logarithms. rev-vdW-DF2 and optB88-vdW are close kin, so their agreement shows little. Gases are ideal, with their translation, rigid rotation, symmetry number and spin. Calculated vibrations are r²SCAN+rVV10's harmonic ones, of the whole molecule and of the surface's light atoms that it engages. A small imaginary one counts as real, and any under 50 cm⁻¹ is raised to that. Every site is taken to cover 0.2 nm², to match the calculated one, to ignore its neighbours and to trap each molecule that strikes it while it's empty. Desorption follows from that by detailed balance. “At once” marks a constant over kT/h, about 10¹³ s⁻¹, where this theory fails and no spread is given. A reaction's rate is how fast an unreacted site is converted for good, if that were its only reaction. A layer's group that leaves as a molecule counts as lost only once it's in the gas. The rate includes the wait for a molecule, so it can't exceed the collisions, and methods that all reach that limit may still differ on the barrier. Tunnelling, other conformers and a weakly bound molecule's free gliding are left out, so the spread isn't the whole error. These are single steps on an ideal face, and not rates of growth.", "celsius": [150, 250, 350, 450], "gas_pressure_Pa": 10, "log10_collisions_with_a_site_per_second": [4.8, 4.7, 4.7, 4.7], "the_whole_molecule": {"vibrations": "calculated", "entropy_of_adsorption_J_per_mol_K_at_250_C_and_1_bar": -146, "desorption": {"log10_prefactor_per_second_at_250_C": 16.1, "arrhenius_activation_energy_eV_at_250_C": {"r²SCAN+rVV10": 0.76, "rev-vdW-DF2": 0.66, "optB88-vdW": 0.73, "HSE06-D3(BJ)": 0.63, "ωB97M-V": 0.73}, "log10_rate_constant_per_second": {"r²SCAN+rVV10": [7.1, 8.8, 10.0, 10.8], "rev-vdW-DF2": [8.3, 9.8, 10.8, 11.5], "optB88-vdW": [7.4, 9.1, 10.2, 11.0], "HSE06-D3(BJ)": [8.6, 10.0, 11.0, 11.7], "ωB97M-V": [7.4, 9.1, 10.2, 11.0], "spread": [1.5, 1.2, 1.0, 0.9]}}, "log10_share_of_sites_taken_if_it_did_not_react": {"r²SCAN+rVV10": [-2.3, -4.1, -5.3, -6.1], "rev-vdW-DF2": [-3.5, -5.1, -6.1, -6.8], "optB88-vdW": [-2.6, -4.4, -5.5, -6.3], "HSE06-D3(BJ)": [-3.8, -5.3, -6.3, -7.0], "ωB97M-V": [-2.6, -4.3, -5.5, -6.3], "spread": [1.5, 1.2, 1.0, 0.9]}}, "reactions": [{"equation": "C₂H₅O* + H₂O → EtOH + OH*", "vibrations": "calculated", "over_its_transition_state_from_the_bound_molecule": {"log10_prefactor_per_second_at_250_C": 12.4, "arrhenius_activation_energy_eV_at_250_C": {"r²SCAN+rVV10": 0.73, "rev-vdW-DF2": 0.74, "optB88-vdW": 0.78, "HSE06-D3(BJ)": 0.76, "ωB97M-V": 0.83}, "log10_rate_constant_per_second": {"r²SCAN+rVV10": [3.6, 5.3, 6.4, 7.3], "rev-vdW-DF2": [3.5, 5.2, 6.3, 7.2], "optB88-vdW": [3.0, 4.8, 6.0, 6.9], "HSE06-D3(BJ)": [3.3, 5.0, 6.2, 7.0], "ωB97M-V": [2.4, 4.3, 5.6, 6.5], "spread": [1.2, 1.0, 0.8, 0.8]}}, "log10_reverse_rate_constant_per_second": {"r²SCAN+rVV10": [12.3, 12.4, 12.4, 12.5], "rev-vdW-DF2": [12.6, 12.6, 12.6, 12.7], "optB88-vdW": [12.3, 12.4, 12.4, 12.5], "HSE06-D3(BJ)": [12.2, 12.3, 12.4, 12.5], "ωB97M-V": [10.9, 11.2, 11.5, 11.7], "spread": [1.7, 1.4, 1.1, 1.0]}, "desorption_of_its_by_product": "at once", "log10_chance_that_a_colliding_molecule_reacts_before_it_leaves": {"r²SCAN+rVV10": [-3.4, -3.5, -3.6, -3.6], "rev-vdW-DF2": [-4.8, -4.6, -4.5, -4.3], "optB88-vdW": [-4.4, -4.3, -4.2, -4.1], "HSE06-D3(BJ)": [-5.3, -5.1, -4.8, -4.7], "ωB97M-V": [-5.0, -4.7, -4.6, -4.4], "spread": [1.9, 1.6, 1.2, 1.1]}, "log10_rate_per_site_per_second": {"r²SCAN+rVV10": [1.3, 1.2, 1.1, 1.1], "rev-vdW-DF2": [0.0, 0.1, 0.2, 0.3], "optB88-vdW": [0.4, 0.4, 0.5, 0.6], "HSE06-D3(BJ)": [-0.6, -0.3, -0.1, 0.0], "ωB97M-V": [-0.2, 0.0, 0.1, 0.2], "spread": [1.9, 1.5, 1.2, 1.1]}}]}, "notes_on_the_results": {"doubts": ["The layer is crowded, in that its weakest molecule gains 0.3 eV less than a lone one in r²SCAN+rVV10. Any one molecule's loss can relieve that, so a fast loss may only thin the layer."]}, "run_times": ["r²SCAN+rVV10 relaxation, with the learned potential PET-MAD choosing the steps, 6 runs (141 to 150 atoms): 43 to 138 s each on 16 vCPUs (AMD EPYC).", "r²SCAN+rVV10 single point, with a search for lower electronic states, 9 runs (141 to 150 atoms): 54 to 102 s each on 16 vCPUs (AMD EPYC, Intel Xeon).", "r²SCAN+rVV10 relaxation of a molecule in the DFT code, with the learned potential PET-MAD choosing the steps, 2 runs (3 to 9 atoms): 14 to 25 s each on 8 vCPUs (AMD EPYC).", "r²SCAN+rVV10 single point of a molecule in the DFT code, with a search for lower electronic states, 2 runs (3 to 9 atoms): 15 to 31 s each on 8 vCPUs (AMD EPYC).", "search for the step's paths with the learned potential PET-MAD and D3(BJ) (150 atoms): 6,553 s on 32 vCPUs (AMD EPYC).", "r²SCAN+rVV10 search for saddles and their ends in the DFT code, with the learned potential PET-MAD choosing the steps (150 atoms): 531 s on 16 vCPUs (AMD EPYC).", "anneals by molecular dynamics, and relaxations with a learned potential, and not DFT (141 atoms): 26 s on one shared H100.", "rev-vdW-DF2 single point of a molecule in the DFT code, with a search for lower electronic states, 2 runs (3 to 9 atoms): 9 to 21 s each on 8 vCPUs (AMD EPYC).", "optB88-vdW single point of a molecule in the DFT code, with a search for lower electronic states, 2 runs (3 to 9 atoms): 16 to 21 s each on 8 vCPUs (AMD EPYC).", "HSE06-D3(BJ) single point of a molecule in the DFT code, with a search for lower electronic states, 2 runs (3 to 9 atoms): 10 to 25 s each on 8 vCPUs (AMD EPYC).", "ωB97M-V single point of a molecule in the DFT code, with a search for lower electronic states, 2 runs (3 to 9 atoms): 44 to 65 s each on 8 vCPUs (AMD EPYC).", "rev-vdW-DF2 single point, with a search for lower electronic states (147 atoms): 58 s on 16 vCPUs (AMD EPYC).", "optB88-vdW single point, with a search for lower electronic states (147 atoms): 39 s on 16 vCPUs (AMD EPYC).", "HSE06-D3(BJ) single point, with a search for lower electronic states (147 atoms): 14 s on one H200.", "ωB97M-V single point, with a search for lower electronic states (147 atoms): 24 s on one H200.", "rev-vdW-DF2 single points on 4 structures in the DFT code, with a search for lower electronic states (150 atoms): 172 s on 16 vCPUs (AMD EPYC).", "optB88-vdW single points on 4 structures in the DFT code, with a search for lower electronic states (150 atoms): 179 s on 16 vCPUs (AMD EPYC).", "HSE06-D3(BJ) single points on 4 structures in the DFT code, with a search for lower electronic states (150 atoms): 47 s on one H200.", "ωB97M-V single points on 4 structures in the DFT code, with a search for lower electronic states (150 atoms): 82 s on one H200.", "r²SCAN+rVV10 force constants by finite differences in the DFT code, 8 runs (141 to 150 atoms): 187 to 681 s each on 16 vCPUs (AMD EPYC, Intel Xeon).", "r²SCAN+rVV10 force constants by finite differences in the DFT code, 2 runs (3 to 9 atoms): 57 to 439 s each on 8 vCPUs (AMD EPYC, Intel Xeon)."]}